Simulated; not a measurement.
{"formula": "CoPd3Pt4", "space_group": "I4/mmm", "property": "relaxed structure and formation energy", "method": {"name": "r²SCAN", "program": "dft", "known_error": "On magnetic metals in our tests, it missed measured formation enthalpies by 0.08 eV per atom and volumes by 2% on average. Its competing phases and elements may have used any of our builds. Put on one zero, their energies agreed within 0.13 meV per atom in nine of ten, but about one magnetic run in fifty ended in another state."}, "notes": ["A learned potential took the relaxation's first steps, and DFT finished it. No distortion of lower symmetry was looked for, except any that an order of spins or orbitals brings, so the crystal may be unstable against one.", "The values with spin–orbit coupling rest on a further run, with no atom moved and the spins started along c. All the others leave it out.", "The hull is built from a list of measured and predicted phases of these elements, in the same method. Most of those were relaxed by a learned potential and then loosely by DFT, which in a few left the potential's cell as it was.", "In our tests the cohesive energies of 22 transition metals missed by 0.4 eV per atom on average, and a compound carries its elements' errors in proportion.", "The states at the Fermi level are averaged over about 0.1 eV.", "A label such as Pd1 counts that element's sites, in the structure's order.", "The formation energy is relative to ferromagnetic fcc Co (lower in r²SCAN than its usual form), fcc Pd (ferromagnetic in r²SCAN, unlike the real metal; the moments lower that metal by about 10 meV per Pd atom) and fcc Pt.", "Our list of phases has no other structure of this formula, so none was compared.", "r²SCAN puts the magnetic metals Cr, Fe and Co too low in energy beside many of their compounds, so one that has been made can seem unstable, most of all where that element is among its competing phases. In our tests, the formation energies of CoSb, Co₂P, Zr₂Co, HfCo₂, FeGe, FeSi and Cr₃Si lay about 0.1 to 0.2 eV per atom above measured ones, but those of Pt's alloys with Cr or Fe (CrPt₃, FePt, FePt₃ and Fe₃Pt) lay about as far below.", "r²SCAN can give a metal moments that are too large, or that the real one lacks, and can choose the wrong order."], "values": {"formation_energy_eV_per_atom": -0.078, "energy_above_hull_meV_per_atom": 10, "cohesive_energy_eV_per_atom": 5.05, "band_gap_eV": 0.0, "states_at_fermi_level_per_eV_per_atom": 0.89, "unenhanced_sommerfeld_coefficient_mJ_per_K2_per_mol_of_atoms": 2.11, "density_g_per_cm3": 16.29, "volume_Å3_per_atom": 14.76, "magnetic_order": "ferromagnetic", "kind_of_order_is_decided_in_this_method": true, "net_moment_μB_per_formula_unit": 4.83, "formation_energy_with_spin_orbit_eV_per_atom": -0.075, "band_gap_with_spin_orbit_eV": 0.0, "states_at_fermi_level_with_spin_orbit_per_eV_per_atom": 0.83, "dimensions_of_bonding": 3, "is_polar": false, "nearest_neighbours_Å": {"Co–Pt": 2.72, "Pd–Pt": 2.72, "Pd–Pd": 2.74}, "neighbours": {"Co": "8 Pt at 2.72 Å and 4 Pd at 2.74 Å [cuboctahedron]", "Pd1": "8 Pt at 2.72 Å and 4 Co at 2.74 Å [cuboctahedron]", "Pd2": "4 Pd at 2.74 Å and 8 Pt (4 at 2.78 and 4 at 2.82 Å) [cuboctahedron]", "Pt": "2 Co at 2.72 Å, 6 Pd (2 at 2.72, 2 at 2.78 and 2 at 2.82 Å) and 4 Pt at 2.74 Å [cuboctahedron]"}, "shortest_distances_of_other_pairs_Å": {"Co–Co": 3.88}, "lowest_mixture_of_other_formulas": [{"formula": "CoPd2Pt5", "space_group": "I4/mmm", "share_of_atoms": 0.5, "formation_energy_eV_per_atom": -0.096, "structure_is_by_analogy": true}, {"formula": "CoPdPt2", "space_group": "P4/mmm", "share_of_atoms": 0.25, "formation_energy_eV_per_atom": -0.133, "structure_is_by_analogy": true}, {"formula": "Pd3Pt", "space_group": "Cmmm", "share_of_atoms": 0.25, "formation_energy_eV_per_atom": -0.026, "structure_is_by_analogy": true}], "energy_above_that_mixture_meV_per_atom": 10}, "structure": {"cell": {"a": 3.877, "c": 15.713}, "sites": [["Co", "2a", 0, 0, 0], ["Pd", "2b", 0, 0, 0.5], ["Pd", "4e", 0, 0, 0.2519], ["Pt", "8g", 0, 0.5, 0.1212]], "relaxed_in": "r²SCAN", "before_relaxation": {"source": "a calculated one from the Alexandria database", "space_group": "I4/mmm", "cell": {"a": 3.902, "c": 15.819}, "sites": [["Co", "2a", 0, 0, 0], ["Pd", "2b", 0, 0, 0.5], ["Pd", "4e", 0, 0, 0.2511], ["Pt", "8g", 0, 0.5, 0.1206]]}}, "run_times": {"relaxation_and_ground_state": ["The learned potential PET-OMat, first guess at the structure, which DFT may not use (8 atoms): 8 s on 4 vCPUs (AMD EPYC).", "r²SCAN single point, 9 runs: from 12 s (8 atoms, 72 k-points, spin-polarised) to 44 s (8 atoms, 800 k-points, spin-polarised) on 4 vCPUs (AMD EPYC), summing to 3.6 min.", "r²SCAN single point, 5 runs (spin-polarised): from 18 s (16 atoms, 200 k-points, light settings) to 58 s (32 atoms, 196 k-points) on 16 vCPUs (AMD EPYC), summing to 2.5 min.", "r²SCAN relaxation, 6 runs (spin-polarised): from 11 s (8 atoms, 400 k-points, 5 steps) to 1.7 min (32 atoms, 196 k-points, 5 steps) on 16 vCPUs (AMD EPYC), summing to 3.8 min.", "r²SCAN relaxation, 3 runs (spin-polarised, 5 steps): from 3.4 min (16 atoms, 196 k-points) to 16 min (32 atoms, 98 k-points) on 16 vCPUs (AMD EPYC), summing to 31 min.", "r²SCAN relaxation (32 atoms, 196 k-points, spin-polarised, 5 steps): 24 min on 32 vCPUs (AMD EPYC).", "r²SCAN single point, 2 runs (32 atoms, 196 k-points, spin-polarised): 7.8 to 11 min each on 32 vCPUs (AMD EPYC).", "r²SCAN single point, 2 runs (16 atoms, 392 k-points, spin-polarised): 3.5 to 3.8 min each on 16 vCPUs (AMD EPYC).", "r²SCAN single point with band energies (8 atoms, 784 k-points, bands at 172 k-points, spin-polarised): 29 s on 16 vCPUs (Intel Xeon).", "r²SCAN single point with density of states (8 atoms, 144 k-points, 1,152-point k-mesh for the density of states, spin-polarised): 30 s on 4 vCPUs (AMD EPYC).", "r²SCAN+SOC single point with density of states (8 atoms, 144 k-points, 1,152-point k-mesh for the density of states): 28 s on 16 vCPUs (AMD EPYC).", "Together these used 35 vCPU-hours."]}}